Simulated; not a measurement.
{"material": "GaN with Sc on 16.7% of the cation sites, as a (0001) film at +3% biaxial strain", "series": ["GaN with n Sc on cation sites, in a cell of 48 formula units, as a film at +3% strain: the number n changes", "GaN with 8 Sc on cation sites, in a cell of 48 formula units, as a film: the strain changes", "GaN with 8 X on cation sites, in a cell of 48 formula units, as a film at +3% strain: the element X changes"], "method": "Plane-wave PAW DFT in our DFT code, with static nuclei, in a neutral periodic cell of 48 formula units, Ga40Sc8N48. Structures were searched with the learned potential PET-MAD, which also proposed the steps, and relaxed on r²SCAN+rVV10's forces at the k-point (¼, ¼, ¼). Values in r²SCAN, PBEsol and LDA are each relaxed again in that functional, on its own lattice, and HSE06's are single points on the r²SCAN+rVV10 structures. Energies, gaps and charges are taken on four k-points that include Γ, after a search for lower electronic states, which also tries spin in the main method, and in the others if the gap is narrow. A gap is between the last filled and the first empty level there, a defect's included. The smooth cutoff is centred at 570 eV, or 510 eV in HSE06. The film is a bulk cell with no surfaces, whose plane is held at this strain from the same composition's stress-free wurtzite phase (positive is tensile). Its height is free. The cations are in one fixed quasi-random arrangement. Coordinations are Hoppe's effective ones, with their weighted bond lengths. The dopants' and vacancies' sites aren't searched again in the reversed state, so it can differ in energy. Uniform reversal is a climbing elastic band on which the columns of atoms along c are held in step. The atoms are otherwise free. A barrier is its top over the starting state. That top wasn't tested for a second unstable direction, so a lower way may lie beside it. The polarisation is half the charge that a reversal moves along c, by Berry phases. Those phases, and the images' and the reversed state's energies, are at (¼, ¼, ¼). The steepest slope is the field along c at which the band's own path would run downhill throughout. Nothing is relaxed in a field, so it only estimates the intrinsic coercive field. Real films switch by nuclei and moving walls, at lower fields. The free path holds no atoms, and its barrier depends on the cell's size. It was searched with PET-MAD, on which its way between the saddles rests. The other methods have only the saddle that is highest in the main one.", "known_errors": ["The checks against measurements give mean differences, for r²SCAN+rVV10 unless another method is named. Our marks were set beforehand. A value's is in brackets, and changes between compositions or stresses have to be within 50% of their size, with 80% going the right way.", "The polarisation, against the remanent one of AlScN, AlBN, AlYN, AlGdN, GaScN and ZnMgO films: 7% off on 15 values (mark 10%); the changes are 37% off; 6 of 6 go the right way. This met our marks.", "The steepest slope of a uniform reversal's energy against its polarisation, in stress-free cells, against alloy films' coercive fields: 4.0 times as large on 9 values (mark 50%). This missed our marks. In clamped AlScN it's 6 times. Films switch by nuclei and moving walls.", "That slope's relative changes, against those of coercive fields: the changes are 39% off; 12 of 14 go the right way. This met our marks.", "Barriers have no measured values. Other dopants weren't checked, nor the effects of vacancies.", "VASP's r²SCAN+rVV10 differs by 1% on 6 barriers (of 228 meV per formula unit on average).", "In undoped crystals, on 24 barriers (of 409 meV per formula unit on average), the differences from the RPA are 3% for r²SCAN+rVV10, 4% for r²SCAN, 8% for PBEsol, 4% for LDA and 2% for HSE06.", "The free path is searched twice, the second time harder, and the lower sound one is kept. ", "Our DFT code warns that the Berry phases' mesh is coarse, but 2×2×4 k-points changed 7 polarisations by 0.2% at most.", "Another quasi-random arrangement of the dopants changed 12 uniform barriers by 4% on average, and 19 meV per formula unit at most."], "starting_state": {"r²SCAN+rVV10": {"a_A": 3.332, "c_A": 5.077, "c_over_a": 1.524, "mean_u": 0.3909, "least_and_most_buckling_of_a_column_A": [0.39, 0.59], "volume_per_cation_site_A3": 24.41, "by_element": {"Ga": {"coordination": 4.0, "bond_A": 1.978, "bader_charge_e": 1.64}, "Sc": {"coordination": 4.0, "bond_A": 2.1, "bader_charge_e": 1.92}, "N": {"coordination": 3.9, "bond_A": 1.993, "bader_charge_e": -1.69}}, "mean_stress_in_the_plane_GPa": 10.0}, "gap_eV": {"r²SCAN+rVV10": 2.25, "HSE06": 3.08}}, "uniform_reversal": {"by the layered hexagonal structure": {"motion": "Each buckled layer flattens, and buckles the other way.", "barrier_meV_per_formula_unit": {"r²SCAN+rVV10": 300.0, "r²SCAN": 306.4, "PBEsol": 281.4, "LDA": 290.2, "HSE06": 311.8}, "polarisation_uC_per_cm2": {"r²SCAN+rVV10": 113.2, "r²SCAN": 113.3, "PBEsol": 113.2, "LDA": 115.0}, "steepest_slope_as_a_field_there_and_back_MV_per_cm": {"r²SCAN+rVV10": [24.9, 25.1], "r²SCAN": [25.3, 25.4], "PBEsol": [23.4, 23.4], "LDA": [24.5, 24.5]}, "reversed_state's_energy_meV_per_formula_unit": {"r²SCAN+rVV10": 0.0, "r²SCAN": 0.0, "PBEsol": 0.0, "LDA": 0.0}, "r²SCAN+rVV10": {"anions'_mean_travel_against_the_cations_A": 1.108, "effective_charge_of_an_anion_over_that_travel_e": -3.11, "images": {"charge_switched_uC_per_cm2": [0.0, 7.5, 19.8, 37.7, 60.3, 86.3, 113.3, 140.1, 166.0, 188.5, 206.2, 218.5, 226.4], "energy_meV_per_formula_unit": [0.0, 13.2, 54.1, 119.6, 201.8, 273.1, 300.3, 273.5, 202.7, 120.7, 55.4, 14.3, 0.0], "largest_force_left_eV_per_A": 0.03}}, "top": {"r²SCAN+rVV10": {"a_A": 3.332, "c_A": 4.697, "c_over_a": 1.41, "mean_u": 0.5001, "least_and_most_buckling_of_a_column_A": [0.0, 0.0], "volume_per_cation_site_A3": 22.58, "by_element": {"Ga": {"coordination": 3.4, "bond_A": 1.927, "bader_charge_e": 1.69}, "Sc": {"coordination": 4.4, "bond_A": 2.091, "bader_charge_e": 1.9}, "N": {"coordination": 3.5, "bond_A": 1.95, "bader_charge_e": -1.73}}, "mean_stress_in_the_plane_GPa": -5.5}, "gap_eV": {"r²SCAN+rVV10": 2.07, "HSE06": 2.87}}}}, "lowest_free_path_found": {"search": "PET-MAD relaxed 10 paths, towards 1 reversed state. The one that was kept, by its r²SCAN+rVV10 top, began as the route by the layered hexagonal structure, taken by single columns. It has 17 high summits in PET-MAD, of which r²SCAN+rVV10 refined 1.", "barrier_meV_per_formula_unit": {"r²SCAN+rVV10": 85.7, "r²SCAN": 82.0, "PBEsol": 80.2, "LDA": 85.0, "HSE06": 81.1}, "r²SCAN+rVV10": {"barrier_eV_per_cell": 4.11, "barrier_over_the_lowest_uniform_one": 0.29, "columns_at_the_top": {"under a fifth of the way": 14, "on their way": 1, "over four fifths of the way": 9}}, "top": {"r²SCAN+rVV10": {"a_A": 3.332, "c_A": 5.117, "c_over_a": 1.536, "mean_u": 0.4774, "least_and_most_buckling_of_a_column_A": [-0.62, 0.61], "volume_per_cation_site_A3": 24.6, "by_element": {"Ga": {"coordination": 3.9, "bond_A": 1.969, "bader_charge_e": 1.65}, "Sc": {"coordination": 4.0, "bond_A": 2.098, "bader_charge_e": 1.91}, "N": {"coordination": 3.9, "bond_A": 1.985, "bader_charge_e": -1.69}}, "mean_stress_in_the_plane_GPa": 8.1}, "gap_eV": {"r²SCAN+rVV10": 2.09, "HSE06": 2.91}}}, "changes": {"from": "GaN with Sc on 16.7% of the cation sites, as a (0001) film at 0% biaxial strain", "the barrier to uniform reversal by the layered hexagonal structure, in meV per formula unit": {"r²SCAN+rVV10": -149.0, "r²SCAN": -139.5, "PBEsol": -143.5, "LDA": -153.4, "HSE06": -141.6, "methods_agree_on_the_sign": "yes"}, "the barrier on the lowest free path found, in meV per formula unit": {"r²SCAN+rVV10": -18.9, "r²SCAN": -16.9, "PBEsol": -17.3, "LDA": -19.1, "HSE06": -15.6, "methods_agree_on_the_sign": "yes"}, "the polarisation that reverses by the layered hexagonal structure, in μC/cm²": {"r²SCAN+rVV10": -13.0, "r²SCAN": -12.4, "PBEsol": -12.9, "LDA": -13.5, "methods_agree_on_the_sign": "yes"}}, "r²SCAN+rVV10_structure_at_the_top_by_the_layered_hexagonal_structure": {"cell_A": [[9.996, 0.0, 0.0], [0.0, 11.542, 0.0], [0.0, 0.0, 9.393]], "fractional_positions": {"Ga": "0.0027 0.0009 0.9714; 0.1657 0.2487 0.9705; 0.9997 0.1643 0.2210; 0.1662 0.4125 0.2254; 0.9942 0.0000 0.4738; 0.1599 0.2481 0.4746; 0.9966 0.1679 0.7243; 0.1612 0.4128 0.7189; 0.0039 0.5006 0.9754; 0.1648 0.7533 0.9701; 0.0051 0.6711 0.2218; 0.1641 0.9214 0.2248; 0.9958 0.5005 0.4700; 0.1617 0.7518 0.4745; 0.9978 0.6662 0.7235; 0.1609 0.9201 0.7200; 0.3295 0.0003 0.9711; 0.4977 0.2498 0.9689; 0.3308 0.1685 0.2246; 0.4971 0.4076 0.2244; 0.5043 0.2469 0.4780; 0.3305 0.1638 0.7214; 0.3308 0.4966 0.9702; 0.4990 0.7502 0.9723; 0.4987 0.9237 0.2222; 0.5044 0.7520 0.4730; 0.5035 0.9192 0.7226; 0.8345 0.2535 0.9738; 0.6662 0.1641 0.2198; 0.6723 0.9988 0.4730; 0.8323 0.2490 0.4715; 0.6703 0.1645 0.7261; 0.8370 0.4191 0.7245; 0.6663 0.5006 0.9752; 0.8387 0.7477 0.9757; 0.8376 0.9185 0.2183; 0.6696 0.4995 0.4715; 0.8353 0.7507 0.4697; 0.6742 0.6706 0.7242; 0.8362 0.9155 0.7269", "Sc": "0.3328 0.0007 0.4741; 0.5054 0.4129 0.7239; 0.3309 0.6676 0.2210; 0.3304 0.4941 0.4728; 0.3321 0.6705 0.7229; 0.6676 0.9999 0.9724; 0.8349 0.4149 0.2214; 0.6670 0.6694 0.2218", "N": "0.0005 0.0024 0.2204; 0.1633 0.2477 0.2193; 0.9967 0.1643 0.4759; 0.1513 0.4102 0.4723; 0.9970 0.0032 0.7249; 0.1645 0.2472 0.7259; 0.9980 0.1674 0.9696; 0.1671 0.4146 0.9722; 0.0112 0.5073 0.2205; 0.1615 0.7596 0.2188; 0.9995 0.6650 0.4749; 0.1545 0.9147 0.4736; 0.0005 0.5003 0.7250; 0.1560 0.7567 0.7260; 0.0027 0.6653 0.9704; 0.1667 0.9188 0.9713; 0.3311 0.0034 0.2286; 0.4995 0.2442 0.2216; 0.3314 0.1780 0.4738; 0.5119 0.4108 0.4822; 0.3316 0.9975 0.7167; 0.5003 0.2364 0.7252; 0.3320 0.1656 0.9722; 0.4977 0.4170 0.9661; 0.3337 0.4880 0.2313; 0.4979 0.7629 0.2207; 0.3328 0.6750 0.4729; 0.5115 0.9153 0.4757; 0.3244 0.4946 0.7119; 0.5121 0.7545 0.7248; 0.3318 0.6635 0.9717; 0.4891 0.9142 0.9693; 0.6682 0.9993 0.2164; 0.8333 0.2399 0.2247; 0.6684 0.1631 0.4735; 0.8328 0.4160 0.4676; 0.6716 0.9996 0.7291; 0.8322 0.2536 0.7208; 0.6676 0.1769 0.9725; 0.8359 0.4191 0.9784; 0.6541 0.4935 0.2181; 0.8441 0.7550 0.2252; 0.6686 0.6652 0.4682; 0.8333 0.9156 0.4714; 0.6790 0.5075 0.7286; 0.8364 0.7520 0.7203; 0.6683 0.6685 0.9778; 0.8441 0.9110 0.9739"}}, "run_times": ["one route's r²SCAN+rVV10 relaxations and elastic bands in our DFT code, with starts and steps from PET-MAD (96 atoms): 510 s on 8 vCPUs (AMD EPYC).", "a search for paths with PET-MAD, and its r²SCAN+rVV10 saddles in our DFT code, 2 runs (96 atoms): 2,548 to 5,594 s each on 16 vCPUs (AMD EPYC, Intel Xeon).", "r²SCAN+rVV10 single points in our DFT code, with a search for lower electronic states and Bader charges (96 atoms): 1,495 s on 8 vCPUs (Intel Xeon).", "the phases, bands and saddle relaxed again in r²SCAN, in our DFT code, with steps from PET-MAD (96 atoms): 966 s on 8 vCPUs (Intel Xeon).", "r²SCAN single points in our DFT code, with a search for lower electronic states (96 atoms): 304 s on 8 vCPUs (AMD EPYC 9755).", "the phases, bands and saddle relaxed again in PBEsol, in our DFT code, with steps from PET-MAD (96 atoms): 656 s on 8 vCPUs (Intel Xeon).", "PBEsol single points in our DFT code, with a search for lower electronic states (96 atoms): 192 s on 8 vCPUs (Intel Xeon).", "the phases, bands and saddle relaxed again in LDA, in our DFT code, with steps from PET-MAD (96 atoms): 362 s on 8 vCPUs (AMD EPYC).", "LDA single points in our DFT code, with a search for lower electronic states (96 atoms): 126 s on 8 vCPUs (Intel Xeon).", "HSE06 single points in our DFT code, with a search for lower electronic states (96 atoms): 687 s on 16 vCPUs (AMD EPYC).", "r²SCAN+rVV10 single points in our DFT code, with a search for lower electronic states and Berry phases (96 atoms): 238 s on 16 vCPUs (AMD EPYC).", "r²SCAN single points in our DFT code, with a search for lower electronic states and Berry phases (96 atoms): 1,364 s on 8 vCPUs (Intel Xeon).", "PBEsol single points in our DFT code, with a search for lower electronic states and Berry phases (96 atoms): 261 s on 8 vCPUs (Intel Xeon).", "LDA single points in our DFT code, with a search for lower electronic states and Berry phases (96 atoms): 155 s on 8 vCPUs (AMD EPYC)."]}